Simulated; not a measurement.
{"material": "amorphous Si₆₁B₃₉ oxide", "nominal_atomic_percent": {"B": 13.9, "O": 64.35, "Si": 21.75}, "how_its_cells_were_made": "The learned potential PET-MAD-S 1.6 cooled 6 melts of about 101 atoms (starting temperature 4300 to 4500 K) at 120 K/ps, with its pressure corrected to DFT's, to 45% of their starting temperature, and then to 300 K in a few ps. VASP, in r²SCAN+rVV10 without spin, then relaxed each glass's atoms and volume at 0 K. Springs kept the hot anions from pairing. So fast a quench leaves more disorder than a real glass has, and the composition may really crystallise or unmix.", "cell": "Number 1 of 6. One cell's values scatter about the glass's.", "atoms_in_the_cell": {"B": 14, "O": 65, "Si": 22}, "structure": {"method": "A learned potential's quench, last relaxed in r²SCAN+rVV10 by our DFT code.", "cubic_cell_side_angstrom": 11.14, "positions_angstrom": {"B": [[8.46, 8.56, 10.49], [5.73, 4.23, 0.34], [3.9, 10.91, 4.47], [6.61, 7.3, 4.13], [3.04, 2.44, 9.05], [9.87, 4.07, 1.67], [9.42, 0.3, 1.12], [2.57, 1.5, 1.46], [7.01, 2.37, 8.34], [4.87, 9.48, 2.65], [1.18, 7.47, 0.53], [6.26, 5.16, 2.79], [0.18, 8.71, 7.19], [4.12, 2.21, 4.6]], "O": [[3.54, 3.39, 4.2], [6.15, 10.1, 6.29], [9.11, 3.4, 2.58], [2.2, 7.04, 1.33], [3.75, 9.89, 5.37], [7.92, 7.43, 4.48], [8.94, 7.48, 2.04], [3.76, 9.87, 10.7], [3.97, 8.47, 2.56], [6.09, 0.32, 0.4], [3.43, 1.04, 4.74], [1.63, 7.95, 3.7], [8.05, 2.13, 4.5], [5.9, 4.83, 1.53], [0.12, 6.01, 5.98], [0.47, 4.94, 8.24], [1.81, 1.07, 2.51], [4.51, 8.08, 7.07], [2.63, 9.88, 8.65], [5.6, 2.87, 0.17], [6.33, 1.9, 2.49], [0.91, 8.8, 6.04], [6.23, 6.48, 3.12], [10.09, 5.94, 3.69], [1.22, 4.58, 4.09], [5.32, 10.55, 8.69], [7.29, 9.15, 10.86], [9.25, 1.31, 0.2], [6.62, 4.25, 3.74], [6.31, 3.52, 8.17], [3.59, 1.22, 9.34], [9.3, 5.05, 0.91], [1.42, 8.44, 10.73], [10.46, 3.05, 9.71], [10.22, 8.52, 4.16], [3.91, 1.35, 1.48], [2.58, 4.18, 1.88], [0.34, 7.61, 8.0], [10.65, 0.08, 1.67], [9.49, 9.32, 9.97], [8.0, 2.33, 9.28], [9.97, 0.59, 8.93], [3.81, 3.56, 9.03], [11.09, 6.94, 0.68], [8.37, 10.67, 1.53], [4.59, 10.65, 3.32], [7.92, 10.2, 8.16], [3.36, 6.01, 3.49], [10.41, 9.67, 7.48], [6.7, 1.31, 7.53], [5.65, 8.07, 4.73], [3.42, 7.43, 9.37], [0.03, 3.68, 1.57], [0.8, 10.43, 3.93], [1.94, 2.17, 0.44], [1.37, 4.48, 10.59], [10.61, 1.53, 3.83], [2.5, 6.3, 7.17], [10.09, 3.75, 5.07], [5.63, 4.98, 10.35], [6.09, 9.38, 2.04], [5.45, 2.2, 4.91], [4.9, 5.69, 7.98], [1.71, 2.57, 8.75], [8.68, 7.22, 10.65]], "Si": [[6.63, 2.63, 3.89], [9.51, 6.65, 0.76], [9.45, 10.23, 8.63], [5.02, 9.01, 5.88], [6.53, 10.85, 7.67], [1.46, 3.68, 0.84], [2.83, 7.39, 2.79], [5.18, 4.4, 8.9], [0.61, 8.94, 4.47], [3.86, 10.79, 9.31], [2.69, 4.54, 3.45], [5.47, 1.6, 1.16], [6.94, 10.17, 0.92], [9.28, 7.35, 3.61], [9.43, 1.82, 9.82], [9.49, 2.68, 4.0], [0.9, 6.21, 7.37], [3.83, 6.88, 7.89], [2.75, 8.81, 9.91], [0.72, 3.75, 9.28], [10.97, 5.06, 4.73], [0.37, 0.5, 2.97]]}}, "density": {"method": "The volume that VASP's r²SCAN+rVV10 gave after the learned potential's quench.", "known_error": "It was 4% from the measured density (root mean square) in 45 oxide glasses and dense films.", "g_per_cm3": 2.17}, "thermal_conductivity": {"method": "Calculated by the harmonic theory of Allen and Feldman, in r²SCAN+rVV10 without spin, by our plane-wave PAW DFT code. That relaxed the cell's atoms again at its volume, to 0.003 eV/Å, and found its force constants by perturbation theory, at 500 eV and Γ. They were interpolated to 4×4×4 wavevectors, with the long-ranged forces of the Born charges. A mode's diffusivity sums its couplings to the others by the heat flux, and we gave that sum's delta function a Gaussian's standard deviation of 1.6 meV, which is four spacings of the lower half of the modes. The modes have Bose–Einstein statistics, and the structure is frozen at every temperature. Anharmonicity, the long free paths of sound waves, any electrons' heat and a film's interfaces are left out.", "known_error": "It usually reads low, and it failed its check on films. For about 55 bulk oxide glasses at room temperature, it gave a median 0.8 of the measured value, and 0.65 to 1.1 for eight in ten. About a quarter of those were measured as diffusivities, which we multiplied by our own heat capacities. For 19 oxide and nitride films the median was 0.8 too, but that range was 0.5 to 1.6, and it predicted the changes between one laboratory's films no better than assuming none. In–Zn and In–Ga–Zn oxides read 0.45 to 0.75, and no oxide of Hf or Zr could be checked. Other temperatures are nearly unchecked, and the cold values can be much lower still, as Si₃N₄'s was at 100 K.", "at_300_k_w_per_m_k": 0.887, "along_x_y_and_z_at_300_k_w_per_m_k": [0.947, 1.11, 0.603], "by_temperature_w_per_m_k": {"100 K": 0.456, "150 K": 0.62, "200 K": 0.736, "250 K": 0.821, "300 K": 0.887, "400 K": 0.98, "500 K": 1.04, "600 K": 1.09}}, "dielectric_response": {"method": "Perturbation theory in r²SCAN+rVV10 by our DFT code, on a shifted 2×2×2 mesh, with the ions' part from the harmonic modes at Γ. One soft mode can dominate that part in a cell.", "known_error": "These weren't themselves checked against measurements. In 356 oxide cells both constants were a median 2% above those of a method in VASP, whose static constant erred by about 25% against measured oxides. That one was 1.6 to 1.8 times too high for five of nine films with much La or Zr, and only 0.4 to 0.6 of the four highest measured constants, those of Nb₂O₅, SrTa₂O₆, LaLuO₃ and a bismuth borate.", "electronic_dielectric_constant": 2.19, "static_dielectric_constant": 3.79, "mean_born_charges_e": {"B": 2.29, "O": -1.6, "Si": 3.27}}, "run_times": ["r²SCAN+rVV10 relaxation, perturbation theory with a field and Allen–Feldman sums in our DFT code (101 atoms): 309 s on 16 vCPUs (AMD EPYC)."]}